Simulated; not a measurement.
{"property": "formation energy and charge levels of a defect in a 2D semiconductor or insulator", "host": "monolayer GaTe (GaSe type)", "formula": "GaTe", "defect": "Mg on a site of Ga", "symbol": "Mg_Ga", "series": ["Atoms on a site of Ga, in monolayer GaTe, with what is put in changing", "Monolayers with Mg on the site of a cation, with the host changing"], "method": "Plane-wave PAW DFT in our DFT code, on a free-standing monolayer that repeats only in its plane, with no symmetry and no vibrations. r²SCAN+rVV10 made 60 rough relaxations in a cell of 36 sites at one k-point, from different sites, remade bonds, random moves and net spins, and from the lowest neutral shapes among 120 relaxations in a learned potential. The search had no starts from the learned potential PET-MAD. In 3,051 other cases its starts gave a neutral form over 0.1 eV (4% of a typical gap) below the other first starts' in 1.0%, and such a form of another defect in 2.4%. That test covered only neutral states. r²SCAN+rVV10 relaxed the lowest few at each charge in the main cell of 144 sites at Γ, and HSE06, which has no dispersion here, relaxed the lowest few of those, and each charge's shape at the next. r²SCAN+rVV10 also tried HSE06's lowest. rev-vdW-DF2 relaxed only r²SCAN+rVV10's lowest, or failing that HSE06's. Each of these three functionals has its own lattice, which is held. Forces were brought under 0.025 eV/Å. The charges from −2 to +2 were tried. The screened hybrid is a single point on HSE06's structure. It is r²SCAN with a share of exact exchange that follows the sheet's calculated screening, from 11% at short range to 100% at long range. Spin–orbit coupling is only in the values that name it, which are single points with any moment along the normal. Each listed charge's lowest state in the main cell was tested by our DFT code's search for lower electronic states. A charged cell is corrected to a lone defect by our own form of the dielectric-slab correction (after Komsa and others, Phys. Rev. X 4, 031044), with r²SCAN+rVV10's static polarisabilities and the far atoms' potentials.", "lab_check_and_known_error": "This kind missed its lab check for levels, sites and ionisation energies, and passed it for the type of doping. The levels were measured by tunnelling in Mo and W dichalcogenides on substrates, while these sheets are free, and are themselves uncertain by 0.1 to 0.35 eV. With spin–orbit shifts added, HSE06's one-electron levels missed 21 measured depths by 0.30 eV on average (14% of the gap, against a mark of 10%), mostly by being shallower, and ordered 87% of clearly different pairs rightly. Its charge transition levels missed 12 by 0.29 eV (15%), the screened hybrid's by 0.27 (14%), and both ordered only 55% rightly. HSE06 had the measured type of doping in 24 of 26 cases, and the site, shape or spin in 10 of 14, some of them measured on thicker crystals, and two hosts' ionisation energies missed by 3% on average. Before doubtful measurements were set aside those were 25 of 29, 10 of 15 and, for three hosts, 6%. No formation energy was checked against a measurement. In r²SCAN+rVV10, and mostly in Mo and W dichalcogenides, a cell about twice as large moved formation energies and levels by 0.02 eV on average (under 1% of the mean energy or gap), though a shallow carrier's can move by 0.2. In that functional VASP repeated 49 formation energies to 0.02 eV on average (0.7% of their mean size), and 99 levels to under 0.01 eV (0.3% of the gap). In 59 cases from across this kind, a search with three times the starts found an HSE06 state that was over 0.1 eV lower (4% of a typical gap) at 10 of 195 charges, by up to 0.85 eV, though at none in a Mo or W dichalcogenide.", "definitions": "A defect counts as named while its guests stay near their sites and no other atom leaves its own by most of a bond. Other defects of the same atoms, such as swaps, weren't searched in full. Charge transition levels are thermodynamic, between the lowest shapes and spins found at each charge, and include the weakly screened energy of charging a sheet in vacuum. Of the band gaps, only the screened hybrid's and G₀W₀'s have that energy too, so a level just beyond another method's edge (a negative depth) can be inside a free sheet's gap. The screened hybrid's depths can be a few tenths of an eV too large, as its gap is mostly wider than G₀W₀'s and lacks spin–orbit coupling. A substrate or a dielectric would narrow the gap, and make donors and acceptors shallower. A carrier spreads over the cell if its mean weight on the outer half of the atoms is over 60% of that on all. A charge that is only such a carrier isn't counted, and a method that doesn't hold a charge has no value for its levels. A defect that is positive at mid-gap acts as a donor, and one that is negative as an acceptor, while a neutral one may still be a deep trap. There two charges are given where a level lies within 0.1 eV, and a neutral defect's spread carrier counts as given up. The screening length is 2π times the in-plane polarisability. One-electron levels are Kohn–Sham eigenvalues above that method's valence band, aligned by the far atoms with no charge correction. They're among the ten bands on either side of the last filled one, less those that spread over the cell. Without spin or spin–orbit coupling each holds two electrons. HSE06's solid reservoirs have r²SCAN+rVV10's cells, which are scaled to its own minimum unless they hold layers, chains or molecules. In a limit that is rich in one of the host's elements, the monolayer sets the other's, and no further compound is considered. A method in which the monolayer is unstable against its elements has no such limits. Heights count from the bent sheet, and nearest atoms are in Å from the defect's middle, with z along the normal. Moments are Hirshfeld's. A small v is a vacancy.", "notes": ["Mg_Ga(+1) is counted, in r²SCAN+rVV10 and the runs that start from it, with another shape. There: One Mg lies 0.24 Å outwards from a site of Ga, with 3 Te at 2.70 Å. From it, that site's other neighbours are 1 Ga at 3.18 Å.", "At the charge +2, r²SCAN+rVV10 didn't hold a further hole at the defect.", "At the charge -2, r²SCAN+rVV10 didn't hold a further electron at the defect."], "host_values": {"lattice_constants_Å": {"HSE06": [4.091], "r²SCAN+rVV10": [4.064], "rev-vdW-DF2": [4.107]}, "bonds_in_HSE06_Å": {"Ga–Ga": [2.45], "Ga–Te": [2.67]}, "band_gap_eV": {"HSE06": 2.17, "screened hybrid": 2.83, "r²SCAN+rVV10": 1.85, "rev-vdW-DF2": 1.45, "r²SCAN+rVV10 with spin–orbit coupling": 1.71, "G₀W₀ from r²SCAN, on HSE06's structure": 2.87}, "valence_band_from_the_vacuum_eV": {"HSE06": -5.73, "screened hybrid": -6.09, "r²SCAN+rVV10": -5.54, "rev-vdW-DF2": -5.5, "r²SCAN+rVV10 with spin–orbit coupling": -5.41}, "static_screening_length_in_r²SCAN+rVV10_Å": 44.5, "carriers_trapped_by_the_perfect_sheet": {"about": "In the same cells and methods, the sheet with no defect was searched for a pair of holes or of electrons that traps itself, from joined atoms and broken bonds, and in HSE06 for a single carrier, from a few distortions. A positive depth means that they are lower trapped than in the band, and a negative one that the state is metastable. No barrier to trapping was calculated, and none of this was checked against a measurement.", "states": [{"carriers": "a hole", "structure_in_HSE06": "No bond is made or broken. The largest moment is 0.07 μB, on Te.", "transition": "(+1/0)", "above_the_valence_band_eV": {"HSE06": -0.29, "screened hybrid": 0.07}}]}, "formation_energy_eV_per_formula_unit": {"HSE06": -0.93, "r²SCAN+rVV10": -0.72, "rev-vdW-DF2": -0.58}}, "formation_energy_when_neutral_eV": {"from hcp Mg and solid Ga (Cmce)": {"HSE06": 0.32, "r²SCAN+rVV10": 0.25, "rev-vdW-DF2": 0.17}, "on the two limits": "They are lower bounds, since a guest's own compounds with the host's elements may form first, which can raise them by several eV.", "Ga-rich, with Mg from hcp Mg": {"HSE06": 0.32, "r²SCAN+rVV10": 0.25, "rev-vdW-DF2": 0.17}, "Te-rich, with Mg from hcp Mg": {"HSE06": -0.61, "r²SCAN+rVV10": -0.47, "rev-vdW-DF2": -0.4}}, "charge_with_the_Fermi_level_at_mid_gap": {"HSE06": "-1", "screened hybrid": "-1", "r²SCAN+rVV10": "-1", "rev-vdW-DF2": "-1"}, "charges_stable_within_the_gap": {"HSE06": [1, 0, -1], "screened hybrid": [1, 0, -1]}, "charge_transition_levels": [{"transition": "(+1/0)", "caution": "Some of these results are doubtful; see the notes after them.", "from_the_vacuum_eV": {"HSE06": -5.56, "screened hybrid": -5.71, "r²SCAN+rVV10": -5.71, "rev-vdW-DF2": -5.66, "r²SCAN+rVV10 with spin–orbit coupling": -5.69}, "above_the_valence_band_eV": {"HSE06": 0.16, "screened hybrid": 0.38, "r²SCAN+rVV10": -0.17, "rev-vdW-DF2": -0.16, "r²SCAN+rVV10 with spin–orbit coupling": -0.28}, "below_the_conduction_band_eV": {"HSE06": 2.01, "screened hybrid": 2.46, "r²SCAN+rVV10": 2.02, "rev-vdW-DF2": 1.61, "r²SCAN+rVV10 with spin–orbit coupling": 1.99}, "notes_on_the_results": {"caution": ["At the charge +1, r²SCAN+rVV10 has another shape or spin than HSE06, and rev-vdW-DF2 starts from that."]}}, {"transition": "(0/-1)", "from_the_vacuum_eV": {"HSE06": -4.89, "screened hybrid": -4.89, "r²SCAN+rVV10": -4.86, "rev-vdW-DF2": -4.93, "r²SCAN+rVV10 with spin–orbit coupling": -4.84}, "above_the_valence_band_eV": {"HSE06": 0.84, "screened hybrid": 1.2, "r²SCAN+rVV10": 0.68, "rev-vdW-DF2": 0.57, "r²SCAN+rVV10 with spin–orbit coupling": 0.57}, "below_the_conduction_band_eV": {"HSE06": 1.33, "screened hybrid": 1.64, "r²SCAN+rVV10": 1.17, "rev-vdW-DF2": 0.89, "r²SCAN+rVV10 with spin–orbit coupling": 1.14}}], "agreement_of_the_methods": "HSE06, r²SCAN+rVV10 and rev-vdW-DF2 agree on the sign of the formation energy from the elements, and span 0.15 eV, or 47% of the largest. HSE06, screened hybrid, r²SCAN+rVV10 and rev-vdW-DF2 agree on its charge at mid-gap. From the vacuum, the 4 functionals' (+1/0) levels span 0.15 eV, or 7% of HSE06's gap. From the vacuum, the 4 functionals' (0/-1) levels span 0.07 eV, or 3% of HSE06's gap.", "states": [{"charge": 1, "method": "HSE06", "net_spin_μB": 0, "structure": "One Mg lies 0.90 Å outwards from a site of Ga, with 3 Te at 2.68 Å. From it, that site's other neighbours are 1 Ga at 4.18 Å.", "Bader_charges_e": ["Mg +1.53"], "one_electron_levels_in_the_gap_eV": {"HSE06": ["1.68: empty, 47% on Ga, 45% on Te, 8% on Mg", "2.11: empty, 51% on Ga, 47% on Te"], "r²SCAN+rVV10 with spin–orbit coupling": ["0.46 (×2): empty"]}, "charge_correction_eV": 0.67, "nearest_atoms": ["Mg 0.00 0.00 2.14", "Te 0.00 2.64 2.63", "Te 2.28 -1.32 2.63", "Te -2.28 -1.32 2.63", "Ga 0.00 0.00 -2.04"]}, {"charge": 0, "method": "HSE06", "net_spin_μB": 1, "structure": "One Mg lies 0.24 Å outwards from a site of Ga, with 3 Te at 2.74 Å and 1 Ga at 2.85 Å.", "largest_moments_μB": ["Ga 0.30", "Mg 0.13", "Te 0.12", "Te 0.12", "Te 0.12"], "Bader_charges_e": ["Mg +1.51"], "one_electron_levels_in_the_gap_eV": {"HSE06": ["0.04: up, filled, 61% on Te, 34% on Ga, 6% on Mg", "0.97: down, empty, 50% on Te, 37% on Ga, 13% on Mg"], "r²SCAN+rVV10 with spin–orbit coupling": ["0.01: filled", "0.51: empty"]}, "nearest_atoms": ["Mg 0.00 0.00 1.51", "Ga 0.00 0.00 -1.34", "Te 2.19 -1.26 2.58", "Te -2.19 -1.26 2.58", "Te 0.00 2.53 2.58", "Ga -2.05 3.58 1.29", "Ga -4.12 -0.01 1.29", "Ga 2.08 -3.56 1.29", "Ga 4.12 -0.01 1.29", "Ga 2.05 3.58 1.29", "Ga -2.08 -3.56 1.29"]}, {"charge": -1, "method": "HSE06", "net_spin_μB": 0, "structure": "One Mg lies 0.28 Å outwards from a site of Ga, with 1 Ga at 2.63 Å and 3 Te at 2.78 Å.", "Bader_charges_e": ["Mg +1.53"], "one_electron_levels_in_the_gap_eV": {"HSE06": ["0.01 (×2): filled, 63% on Te, 37% on Ga", "0.24: filled, 59% on Te, 33% on Ga, 8% on Mg"], "r²SCAN+rVV10 with spin–orbit coupling": ["0.18 (×2): filled"]}, "charge_correction_eV": 0.66, "nearest_atoms": ["Mg 0.00 0.00 1.58", "Ga 0.00 0.00 -1.05", "Te 2.20 -1.27 2.71", "Te -2.20 -1.27 2.71", "Te 0.00 2.54 2.72", "Ga -1.99 3.54 1.30", "Ga 1.99 3.54 1.30", "Ga 2.07 -3.50 1.29", "Ga 4.06 -0.04 1.30", "Ga -4.06 -0.04 1.29", "Ga -2.07 -3.50 1.29"]}], "run_times": ["r²SCAN+rVV10 single point in our DFT code (36 atoms): 15 s on 4 vCPUs (AMD EPYC).", "r²SCAN+rVV10 rough relaxations of the search, up to eight in turn, in our DFT code, 16 runs (36 atoms): 31 to 1,046 s each on 4 vCPUs (AMD EPYC 9755).", "relaxations with a learned potential, and not DFT (36 atoms): 2 s on one shared H100.", "r²SCAN+rVV10 single point in our DFT code, 5 runs (144 atoms): 76 to 404 s each on 16 vCPUs (AMD EPYC, AMD EPYC 9755).", "r²SCAN+rVV10 relaxation in our DFT code, 5 runs (144 atoms): 168 to 679 s each on 16 vCPUs (AMD EPYC 9755, Intel Xeon 6975P-C).", "r²SCAN+rVV10 relaxation in our DFT code, in which at least one calculation stopped for want of memory (144 atoms): 486 s on 16 vCPUs (AMD EPYC 9755).", "r²SCAN+rVV10 relaxation in our DFT code (144 atoms): 24 s on one H100.", "HSE06 single point in our DFT code (144 atoms): 19 s on one H200.", "HSE06 relaxation in our DFT code, 8 runs (144 atoms): 16 to 35 s each on one H100.", "HSE06 search for a lower electronic state in our DFT code, 3 runs (144 atoms): 50 to 62 s each on one H100.", "r²SCAN+rVV10 search for a lower electronic state in our DFT code, 3 runs (144 atoms): 477 to 912 s each on 16 vCPUs (AMD EPYC 9755).", "screened hybrid single point in our DFT code (144 atoms): 62 s on one H200.", "screened hybrid single point with a search for a lower electronic state in our DFT code, 3 runs (144 atoms): 77 to 187 s each on one H100.", "rev-vdW-DF2 single point in our DFT code (144 atoms): 58 s on 16 vCPUs (AMD EPYC).", "rev-vdW-DF2 relaxation with a search for a lower electronic state in our DFT code, 3 runs (144 atoms): 251 to 589 s each on 16 vCPUs (AMD EPYC 9755).", "r²SCAN+rVV10 spin–orbit single point in our DFT code (144 atoms): 23 s on one H200.", "r²SCAN+rVV10 spin–orbit single point with a search for a lower electronic state in our DFT code, 3 runs (144 atoms): 21 to 66 s each on one H100."]}